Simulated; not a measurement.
{"formula": "La4RuCu", "space_group": "C2/c", "property": "optical response and colour of a metal", "method": {"name": "r²SCAN", "program": "dft", "known_error": "In our tests on 21 metals, its reflectance near 633 nm missed the measured one by 4 percentage points in the median, but by 19 to 28 in copper, TiN and AuAl₂, and in an earlier test by 38 in VN."}, "notes": ["The spectrum is that of independent particles, without local fields or spin–orbit coupling. The free electrons' damping isn't calculated, but taken as 0.1 eV. The transitions between bands are smeared by 0.1 eV, and their lifetimes, which would smooth peaks and dips, are left out.", "A reflectance is a flat surface's at normal incidence, and the colour is that of its mirror reflection in daylight. They and ε are means over polarisations. The film is free-standing and has that mean ε, and the sunlight is AM1.5G. The sphere is far smaller than the wavelength, and a value for a range is a mean over photon energy. The dip is the lowest clear local minimum from 390 to 750 nm, and its place is only rough.", "r²SCAN misplaces the f levels of La, so the transitions from or to them are unreliable.", "The lowest plasmon is taken as the first energy at which ε₁ rises through zero with an ε₂ under 2, or under 5 if that zero is sharp. The strongest peak of energy loss can lie far higher. Over 8 eV ε₁ often grazes zero, so the plasmon can be many eV wide, and another zero could have counted. Its energy hasn't been tested against measurement."], "caution": "The crystal's structure or ground state is in some doubt; see the notes after the results.", "values": {"unscreened_plasma_energy_of_free_electrons_eV": 2.02, "least_unscreened_plasma_energy_over_polarisations_eV": 1.7, "polarisation_of_plasmon_and_onset": "in the direction in which the crystal conducts best", "lowest_plasmon_eV": 11.18, "interband_onset_eV": null, "reflectance_percent": {"450 nm": 47, "550 nm": 51, "633 nm": 50, "650 nm": 50}, "permittivity_at_633_nm": {"ε1": 1.4, "ε2": 17}, "dip_in_reflectance": {"wavelength_nm": 410, "reflectance_percent": 45}, "interband_ε2": {"0.5 eV": 71, "0.75 eV": 47, "1 eV": 37, "1.25 eV": 25, "1.5 eV": 20, "2 eV": 18, "3 eV": 12, "5 eV": 7.2}, "colour_CIELAB": {"L*": 76, "a*": -1, "b*": 3, "C*": 4}, "sunlight_absorbed_by_an_opaque_piece_percent": 45, "daylight_through_a_10_nm_film_percent": 27, "width_of_hyperbolic_range_eV": 0.0, "absorption_of_a_small_sphere_in_water_um2_per_um3": {"400 to 700 nm": 17, "700 to 1350 nm": 6.4}, "mean_interband_ε2_from_800_to_2500_nm": 37}, "structure": {"cell": {"a": 9.12, "b": 14.259, "c": 7.175, "beta": 128.26}, "sites": [["La", "8f", 0.1782, 0.2385, 0.1837], ["La", "8f", 0.2426, 0.0148, 0.7908], ["Ru", "4e", 0, 0.1182, 0.25], ["Cu", "4e", 0, 0.6247, 0.25]], "relaxed_in": "r²SCAN", "starting_structure": "a calculated one from the Alexandria database"}, "ground_state": {"method": "r²SCAN", "program": "dft", "energy_above_hull_meV_per_atom": 82, "magnetic_order": "none"}, "notes_on_the_results": {"notes": ["The free electrons' plasma energy is 2.02 eV (2.3 at 10° from a, 2.0 along b and 1.7 at 48° from c). The plasmon is given for light polarised in the direction in which the crystal conducts best. That polarisation's ε₁ first rises through zero at 1.74 eV, but with an ε₂ of 18 that is too damped to count as a plasmon. The lowest zero that is sharp, or has little loss, is the plasmon at 11.18 eV.", "For light polarised in the direction in which the crystal conducts best, the ε₂ of the transitions between bands is already over 1 at 0.3 eV, the lowest energy that is looked at, so no onset is given. A clear window, in which it stays under 1 just above the plasmon, is looked for only where the plasmon lies under 5 eV.", "At 633 nm, depending on the polarisation, the reflectance runs from 47 to 52%, a contrast of 5 points.", "The absorption of a small sphere of it in water has no strong, clear peak between 0.5 and 5 eV, but rises to 77 μm² per μm³ by 5 eV. The sphere's plasmon needs ε₁ near −3.5 and a small ε₂.", "From 0.3 eV, the lowest energy that is looked at, to 0.94 eV, ε₁ is negative for one polarisation and positive for another, and that is the widest of several such stretches. But to count as hyperbolic it has to be larger in size than ε₂ in both, and no such range is 0.05 eV wide. Within that stretch it comes nearest at 0.40 eV, where ε is −40 + 96i along b and 15 + 70i at 48° from c.", "The remaining notes are on the crystal's structure and ground state.", "The crystal's relaxation moved far from the starting structure."]}, "run_times": {"this_property": ["r²SCAN single point with independent-particle optics (12 atoms, 175 k-points, 285 bands, k·p interpolation between the k-points): 70 s on 16 vCPUs (AMD EPYC)."]}}